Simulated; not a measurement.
{"formula": "Ba4YMn3O12", "space_group": "R-3m", "property": "magnetic moments under pressure", "method": {"name": "r²SCAN+U (U = 1.7 eV on Mn), from cells of slightly less and more volume with the shape and atoms relaxed, at 0 K", "program": "dft", "known_error": "In our tests of r²SCAN on three strongly magnetic metals, the net moment's fall with pressure was within 12% of the measured one in two of them, but three times too small in YFe₂, and in 29 crystals whose d ln m/d ln V was 1 or more, another meta-GGA found no magnetic order in half, and typically differed by a factor of two in the rest."}, "notes": ["The remaining notes are on the crystal's structure and ground state.", "r²SCAN+U can choose the wrong magnetic order, or give one to a crystal that really has none."], "caution": "The crystal's structure or ground state is in some doubt; see the notes after the results.", "structure": {"cell": {"a": 5.81, "c": 28.509}, "sites": [["Ba", "6c", 0, 0, 0.1304], ["Ba", "6c", 0, 0, 0.2834], ["Y", "3a", 0, 0, 0], ["Mn", "3b", 0, 0, 0.5], ["Mn", "6c", 0, 0, 0.4114], ["O", "18h", 0.1462, 0.8538, 0.4579], ["O", "18h", 0.1548, 0.8452, 0.622]], "relaxed_in": "r²SCAN+U (U = 1.7 eV on Mn)", "starting_structure": "a guess, made by putting other elements into another crystal's structure, and relaxing or resizing it with learned potentials"}, "values": {"log_moment_slope_with_log_volume": 0.54, "hydrostatic_bulk_modulus_GPa": 117}, "ground_state": {"method": "r²SCAN+U", "program": "dft", "energy_above_hull_meV_per_atom": 12, "magnetic_order": "antiferromagnetic", "kind_of_order_is_decided_in_this_method": false}, "notes_on_the_results": {"notes": ["With 2% less and more volume (steps of 0.02 in ln V), and the shape and atoms relaxed, in the same magnetic order, the pressure changes by +2.46 and −2.23 GPa, which is a bulk modulus of 117 GPa. Each 1% of volume changes a by 0.34% and c by 0.31%.", "The integral of the spin density's size, which is 0.50 μB per atom, changes by −1.03% when squeezed and by +1.12% when stretched, so d ln m/d ln V is 0.54.", "The remaining notes are on the crystal's structure and ground state.", "The magnetic order is undecided, since the lowest states are too close to rank with confidence.", "In its magnetic order, a distortion strains the crystal by up to 0.5% and shifts atoms by up to 0.02 Å, which is averaged out in the structure that is given.", "The ground state's Fermi level lies about 0.1 eV below a gap of about 2.8 eV, with 2 holes between them for every 40 atoms. A functional without exact exchange, or a high symmetry, can spread out a carrier that the real crystal traps.", "The crystal comes out as a metal with its U, which suits insulators: a U favours moments, and an order of charges or orbitals that would open a gap can be missed."]}, "run_times": {"this_property": ["r²SCAN+U relaxation in a fixed cell, 7 runs (40 atoms, 168 k-points, spin-polarised): from 97 s (2 steps) to 3.2 min (5 steps) on 16 vCPUs (AMD EPYC), summing to 18 min."]}}